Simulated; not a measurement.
{"film": "amorphous ZrSiO₄", "guest": "Y", "charge": "+3", "method": "Plane-wave PAW DFT in our DFT code, at Γ, in fixed periodic cells with one added atom of the guest. Many starts were proposed by a learned potential, and r²SCAN found every structure here, with a cutoff of 330 eV, coarse grids and a held total spin. Energies are single points at those structures, with a free spin and the program's search for lower electronic states, in r²SCAN, r²SCAN+rVV10 and PBEsol at 570 eV, and in HSE06 and DD-PBE0 at 510 eV. (The cutoffs are smooth, and the program's warnings quote their upper ends, 10% higher.) Another method may prefer another site, spin or path than r²SCAN's. DD-PBE0 is PBE0 with 1/ε∞ of exact exchange, here 0.3. A full shell with a wide gap was tested for a magnetic state only in r²SCAN. There is no spin–orbit coupling, and no thermal or zero-point term. A cell's highest filled and lowest empty Kohn–Sham levels are given where they lie at the guest, shifted for its images, which can put them outside the gap.", "cells": "The film is modelled by 6 periodic cells, with no surface, which were chosen from 8 for a low energy, a wide gap and few dangling bonds. First the learned potential PET-MAD-S 1.6 quenched them from the melt at a median rate of about 70 K/ps, with springs to keep hot anions from pairing. r²SCAN, in an earlier build of our DFT code, then aged each by keeping whichever of over 100 local disturbances lowered it, and r²SCAN+rVV10 relaxed it to zero stress. This record uses 2 of them.", "check_against_measurements": "This film and charge haven't been checked. In the method's main check, which it missed, singly charged ions' barriers in SiO₂ and As₂Se₃ were about a quarter too low. Six looser comparisons were from 56% too low to 31% too high, and four disputed or doubtful measurements were missed by factors of 2 to 9.", "known_errors": "Cells' barriers scatter by a median 21% of their mean. A missed chain leaves a barrier too high, and a missed site too low. Searched twice as hard from another seed, 11 barriers under 2.8 eV moved by a mean of 7% (37% at worst). Higher ones are usually too high: 11 moved by a mean of 12% (39% at worst), mostly downwards. The RPA, at r²SCAN's structures, differed from 113 full shells' barriers by a mean of 4%, and VASP's r²SCAN from 14 barriers by 1%. In cells four times as large, 9 barriers at charge +1 moved by a mean of 1.4%, and 3 other saddles weren't found again. Real films have rarer and deeper traps, and other defects, than a few small cells do.", "film_alone": {"atoms_in_a_cell": {"O": 72, "Si": 18, "Zr": 18}, "density_g_per_cm3": 3.84, "r²SCAN_permittivity_at_Γ_as_a_median_of_three_cells": {"static": 10.43, "optical": 3.29}, "gap_at_Γ_eV": {"r²SCAN": 4.34, "r²SCAN+rVV10": 4.32, "PBEsol": 3.81, "HSE06": 5.51, "DD-PBE0": 6.78}}, "definitions": "A cell's barrier is the highest top on the lowest chain of hops found that takes the guest from its lowest site to a site at least 10 Å away, and counts from the lowest site. The search, in r²SCAN, pulled the guest from the low sites in many directions, ran elastic bands between some of them, converged the saddles that mattered, and relaxed to both sides of each. The other methods were run only at the first site and r²SCAN's one or two highest tops, so they can miss their own highest. It's that atom's own barrier, with no field and no other defect. The charge is the whole cell's, and the barrier has no correction for its images. The film's strain energy is that of its atoms as they stand, with the guest taken away, over the untouched film. Its lasting change compares the last site with the first, each emptied and relaxed. Two of the film's atoms count as bonded up to 0.33 Å over their covalent radii's sum, unless both are Si, Ge, B or P and they share two or more N, O or C neighbours. A bond is listed as broken or made only if their distance also changes by over 0.5 Å, and a metal's contacts with metals, Si or Ge aren't listed.", "this_charge's_mean_energy_over_the_stablest_at_mid-gap_eV": {"r²SCAN": 0.0, "HSE06": 0.0}, "mean_barrier_eV": {"r²SCAN": 3.52, "r²SCAN+rVV10": 3.54, "PBEsol": 3.15, "HSE06": 3.38, "DD-PBE0": 3.4}, "methods_spread_percent_of_r²SCAN's": 11, "methods_agree_on_the_cells'_order": true, "rates": {"about": "log₁₀ of the rate a second of such a move, from each method's mean barrier, with an assumed prefactor of 10¹³ a second, no field, and the film and the charge unchanged. An error of 0.2 eV is 1.5 powers of ten at 400 °C.", "100 °C": {"r²SCAN": -34.5, "r²SCAN+rVV10": -34.8, "PBEsol": -29.5, "HSE06": -32.7, "DD-PBE0": -32.9, "r²SCAN's_slowest_and_fastest_cells": [-35.7, -33.4]}, "400 °C": {"r²SCAN": -13.4, "r²SCAN+rVV10": -13.5, "PBEsol": -10.6, "HSE06": -12.3, "DD-PBE0": -12.5, "r²SCAN's_slowest_and_fastest_cells": [-14.0, -12.7]}}, "by_cell": {"cell 1": {"search": "8 paths that a learned potential proposed, 675 pulls (38 of them drawing together atoms of the film that had lost a bond) and 21 bands met 286 sites and 67 converged saddles, in 32,841 force calls, of which the last 7,391 gained little or nothing. It had gone on from a lower site that was found after it first ended.", "barrier_eV": {"r²SCAN": 3.61, "r²SCAN+rVV10": 3.61, "PBEsol": 3.18, "HSE06": 3.48, "DD-PBE0": 3.51}, "r²SCAN": {"lowest_site": {"film's_bonds_changed": {"broken": {"Zr–O": 29, "Si–O": 3}, "made": {"Zr–O": 29, "Si–O": 3}}, "neighbours_Å": "O 2.19, O 2.26, O 2.37, O 2.44, O 2.46, O 2.53, O 2.88, O 3.16", "guest's_Bader_charge_e": 2.35, "cell's_moment_μB": 0, "film's_strain_energy_eV": 3.72, "atoms_within_3.6_Å_of_the_guest_xyz": "O 1.22 0.80 1.64; O -0.81 -1.57 1.40; O 0.31 2.21 -0.79; O -2.33 -0.48 -0.53; O -1.77 1.44 0.93; O 2.07 -1.38 0.48; O -0.48 0.34 -2.82; Si -2.81 1.04 -0.25; O -0.92 -2.13 -2.14; Si 1.14 3.27 0.07; Zr 3.15 0.12 1.69; Zr -2.81 -2.01 0.91; Si -0.38 -1.20 -3.35"}, "highest_top": {"distance_from_the_lowest_site_Å": 7.6, "film's_bonds_changed_since_then": {"broken": {"Zr–O": 20, "Si–O": 1}, "made": {"Zr–O": 19, "Si–O": 1}}, "neighbours_Å": "O 2.13, O 2.18, O 2.20, O 2.33, O 2.42, O 2.60, O 2.73", "guest's_Bader_charge_e": 2.23, "cell's_moment_μB": 0, "film's_strain_energy_eV": 5.22, "atoms_within_3.6_Å_of_the_guest_xyz": "O 0.62 0.76 1.90; O 0.60 -0.12 -2.10; O -1.78 1.10 0.68; O -1.94 -0.73 -1.08; O 2.30 0.71 -0.24; O 0.17 -2.51 -0.66; O 2.08 -1.61 0.71; Si 2.06 0.62 -1.92; Si -2.91 0.24 -0.13; Zr -0.77 -1.80 -2.38; Zr 2.36 -0.27 2.12; Zr -0.52 2.39 2.15; Si 1.67 -2.89 -0.15"}, "hops": [{"top_eV": 2.23, "top_is": "the highest point of a pull or a band, as no saddle converged", "neighbours_at_the_top_Å": "O 2.17, O 2.25, O 2.26, O 2.38, O 2.42, O 2.89, O 2.93", "next_site_eV": 1.59, "neighbours_there_Å": "O 2.15, O 2.22, O 2.26, O 2.40, O 2.43, O 2.66, O 3.16", "guest_moves_Å": 1.0, "film's_largest_move_Å": 1.7}, {"top_eV": 2.34, "neighbours_at_the_top_Å": "O 2.19, O 2.21, O 2.24, O 2.28, O 2.46, O 2.51, O 3.03", "next_site_eV": 0.9, "neighbours_there_Å": "O 2.07, O 2.28, O 2.29, O 2.50, O 2.51, O 2.56", "guest_moves_Å": 2.7, "film's_largest_move_Å": 2.9, "lesser_sites_passed": 3}, {"top_eV": 1.63, "neighbours_at_the_top_Å": "O 2.04, O 2.27, O 2.41, O 2.42, O 2.44, O 2.76, O 3.06", "next_site_eV": 0.3, "neighbours_there_Å": "O 2.06, O 2.23, O 2.41, O 2.48, O 2.54, O 2.54, O 2.90", "guest_moves_Å": 2.6, "film's_largest_move_Å": 1.0}, {"top_eV": 1.7, "top_is": "the highest point of a pull or a band, as no saddle converged", "neighbours_at_the_top_Å": "O 2.09, O 2.16, O 2.24, O 2.35, O 2.45, O 2.90", "next_site_eV": 0.47, "neighbours_there_Å": "O 2.09, O 2.23, O 2.31, O 2.52, O 2.56, O 2.88, O 2.88", "guest_moves_Å": 1.3, "film's_largest_move_Å": 1.6, "lesser_sites_passed": 2}, {"top_eV": 3.61, "top_is": "the highest point of a pull or a band, as no saddle converged", "neighbours_at_the_top_Å": "O 2.13, O 2.18, O 2.20, O 2.33, O 2.42, O 2.60, O 2.73", "next_site_eV": 1.35, "neighbours_there_Å": "O 2.23, O 2.30, O 2.33, O 2.33, O 2.35, O 2.37, O 2.44", "guest_moves_Å": 3.8, "film's_largest_move_Å": 1.5, "lesser_sites_passed": 1}, {"top_eV": 3.36, "neighbours_at_the_top_Å": "O 2.07, O 2.24, O 2.32, O 2.40, O 2.52, O 2.52, O 2.85", "next_site_eV": 2.44, "neighbours_there_Å": "O 2.17, O 2.19, O 2.30, O 2.35, O 2.41, O 2.48, O 2.51, O 2.99", "guest_moves_Å": 3.4, "film's_largest_move_Å": 0.5, "lesser_sites_passed": 1}], "film's_bonds_changed_at_the_end": {"broken": {"Zr–O": 18, "Si–O": 1}, "made": {"Zr–O": 19, "Si–O": 1}}, "lasting_change_in_the_film_eV": -0.77}}, "cell 2": {"search": "10 paths that a learned potential proposed, 923 pulls and 22 bands met 231 sites and 73 converged saddles, in 33,249 force calls, of which the last 4,783 gained little or nothing. It had gone on from a lower site that was found after it first ended.", "barrier_eV": {"r²SCAN": 3.44, "r²SCAN+rVV10": 3.46, "PBEsol": 3.11, "HSE06": 3.28, "DD-PBE0": 3.28}, "r²SCAN": {"lowest_site": {"film's_bonds_changed": {"broken": {"Zr–O": 5}, "made": {"Zr–O": 4}}, "neighbours_Å": "O 2.19, O 2.32, O 2.37, O 2.39, O 2.40, O 2.44", "guest's_Bader_charge_e": 2.35, "cell's_moment_μB": 0, "film's_strain_energy_eV": 4.15, "atoms_within_3.6_Å_of_the_guest_xyz": "O -1.85 -1.10 -0.42; O 1.14 -1.07 -1.71; O -0.26 2.00 1.25; O 0.00 -1.34 1.98; O -1.21 1.29 -1.62; O 1.88 0.35 1.51; Zr 0.64 0.28 3.25; Si 2.24 -0.17 -2.55; Zr -2.44 -0.18 -2.36; Si 0.35 3.46 0.83"}, "highest_top": {"distance_from_the_lowest_site_Å": 4.2, "film's_bonds_changed_since_then": {"broken": {"Si–O": 2, "Zr–O": 6}, "made": {"Si–O": 2, "Zr–O": 5}}, "neighbours_Å": "O 2.14, O 2.14, O 2.15, O 2.30, O 2.30, O 2.97, O 2.97", "guest's_Bader_charge_e": 2.27, "cell's_moment_μB": 0, "film's_strain_energy_eV": 5.53, "atoms_within_3.6_Å_of_the_guest_xyz": "O 0.80 0.05 -1.98; O 1.55 -1.27 0.75; O -2.11 0.00 0.40; O 1.97 1.13 0.34; O -0.42 0.27 2.25; Si 2.39 -0.05 1.40; Si -1.93 -0.23 2.00; O -1.62 -0.26 -2.47; Si -0.19 -0.94 -2.81; O -0.13 -2.29 -1.89; Zr 2.60 0.99 -1.83; Zr -3.32 -0.06 -1.28"}, "hops": [{"top_eV": 1.85, "neighbours_at_the_top_Å": "O 2.26, O 2.27, O 2.31, O 2.31, O 2.37, O 2.68", "next_site_eV": 0.23, "neighbours_there_Å": "O 2.22, O 2.27, O 2.36, O 2.38, O 2.39, O 2.63", "guest_moves_Å": 0.1, "film's_largest_move_Å": 2.0, "lesser_sites_passed": 2}, {"top_eV": 0.83, "neighbours_at_the_top_Å": "O 2.18, O 2.31, O 2.36, O 2.38, O 2.68, O 2.89", "next_site_eV": 0.34, "neighbours_there_Å": "O 2.22, O 2.37, O 2.44, O 2.44, O 2.46, O 2.49, O 2.59", "guest_moves_Å": 1.6, "film's_largest_move_Å": 1.3}, {"top_eV": 3.44, "neighbours_at_the_top_Å": "O 2.14, O 2.14, O 2.15, O 2.30, O 2.30, O 2.97, O 2.97", "next_site_eV": 1.59, "neighbours_there_Å": "O 2.25, O 2.35, O 2.36, O 2.47, O 2.47, O 2.47, O 2.50, O 2.80", "guest_moves_Å": 4.6, "film's_largest_move_Å": 1.1, "lesser_sites_passed": 5}, {"top_eV": 2.9, "neighbours_at_the_top_Å": "O 2.39, O 2.41, O 2.43, O 2.44, O 2.47, O 2.56, O 2.69, O 2.94", "next_site_eV": 2.21, "neighbours_there_Å": "O 2.13, O 2.23, O 2.43, O 2.50, O 2.51, O 2.69, O 2.93", "guest_moves_Å": 2.7, "film's_largest_move_Å": 1.2, "lesser_sites_passed": 1}, {"top_eV": 3.2, "neighbours_at_the_top_Å": "O 2.08, O 2.25, O 2.31, O 2.81, O 2.90", "next_site_eV": 0.97, "neighbours_there_Å": "O 2.21, O 2.27, O 2.29, O 2.37, O 2.37, O 2.56", "guest_moves_Å": 3.0, "film's_largest_move_Å": 1.2, "lesser_sites_passed": 1}, {"top_eV": 1.79, "neighbours_at_the_top_Å": "O 2.12, O 2.17, O 2.18, O 2.70, O 2.84", "next_site_eV": 0.23, "neighbours_there_Å": "O 2.22, O 2.27, O 2.36, O 2.38, O 2.39, O 2.63", "guest_moves_Å": 2.3, "film's_largest_move_Å": 1.1}], "film's_bonds_changed_at_the_end": {"broken": {"Zr–O": 4}, "made": {"Zr–O": 4}}, "lasting_change_in_the_film_eV": -0.08}}}, "doubts": ["Some of these results are doubtful; see the notes after them."], "notes_on_the_results": {"doubts": ["The highest top in cell 1 is the highest point of a pull or a band, as no saddle converged, so it's rough."]}, "run_times": ["further relaxations at one charge, in r²SCAN at the searches' cutoff, in our DFT code, 2 runs (109 atoms): 68 to 84 s each on one H100.", "a stretch of the search for hops, in r²SCAN at the searches' cutoff, in our DFT code, 9 runs (109 atoms): 318 to 2,357 s each on one H100.", "searches for saddles and their ends with a learned potential, and not DFT, 8 runs (109 atoms): 246 to 722 s each on one shared H100.", "saddles from proposed paths, in r²SCAN at the searches' cutoff, in our DFT code, 4 runs (109 atoms): 46 to 94 s each on one H100.", "bands that could complete a lower chain, in r²SCAN at the searches' cutoff, in our DFT code (109 atoms): 32 s on one H100.", "relaxations of the film with the guest taken out, in r²SCAN at the searches' cutoff, in our DFT code, 4 runs (108 atoms): 193 to 465 s each on 4 vCPUs (AMD EPYC 9755).", "single points in r²SCAN, with the search for lower states, in our DFT code, 9 runs (108 to 109 atoms): 89 to 644 s each on 8 vCPUs (AMD EPYC 9755).", "single points in r²SCAN, then r²SCAN+rVV10, then PBEsol, with the search for lower states, in our DFT code, 4 runs (109 atoms): 126 to 169 s each on 8 vCPUs (AMD EPYC 9755).", "single points in HSE06, then DD-PBE0, with the search for lower states, in our DFT code, 4 runs (109 atoms): 15 to 21 s each on one H100."]}